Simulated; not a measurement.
{"material": "amorphous Ta₆₆Nb₂₃Ti₁₁ oxide", "family": "optical oxide films and glasses", "design": {"base": "Ta", "second": "Nb", "second_percent": 23, "third": "Ti", "third_percent": 11, "fourth": null, "fourth_percent": 0}, "nominal_atomic_percent": {"Nb": 6.68, "O": 70.97, "Ta": 19.16, "Ti": 3.19}, "method": "One cell of this glass, which learned potentials quenched from the melt and DFT then relaxed. One cell's values scatter about the glass's. Springs kept the hot anions from pairing. So fast a quench leaves more disorder than a real glass has, and the composition may really crystallise or unmix. VASP then calculated the cells in r²SCAN+rVV10 at one k-point, without spin. A cell counts as relaxed if no force is over 0.15 eV/Å. A learned potential proposes how the ions follow a strain or a field, and directions in which it slides are pinned. That can leave one cell's modulus a fifth too high. The moduli are Voigt's averages, an upper bound. Neighbours are counted within 1.32 times the cation's usual distance to its three nearest anions, and their means are over the cations. The mean bond length averages each kind of bond's median. The formation energy is from the elements' crystals and molecules, whose runs had their own cutoff and k-meshes, with no correction. The electrons' responses are plain r²SCAN's. The spectrum is of independent electrons on a finer mesh, with the empty bands raised by HSE06's shift. Tauc's line is fitted where α is 30,000 to 200,000 per cm, and no gap is given where it ends well below the cells' lowest transitions. The index is at 633 nm, from ε∞ in a finite field, with that spectrum's dispersion.", "check_against_measurements": {"summary": "Against measurements on dense films and bulk glasses of oxides and oxynitrides, this method's mean error, and its root-mean-square error in a change, were: density 1% low and 5% (45 cases); Young's modulus 18% low and 21% (29 cases); index 1% high and 3% (34 cases); dielectric constant κ 3% low and 37% (76 cases); Tauc gap 13% low and 23% (31 cases, and 1 with no value). Over amorphous materials of all sorts, they were 1% high and 2% for 50 bond lengths, and 1% high and 13% for 53 coordination numbers. No formation energy or thermal conductivity was compared.", "properties": {"density": {"bar": "met", "least_change_taken_as_resolved": "12%"}, "Young's modulus": {"bar": "missed, with an error in a change of 21% (23% among films), against a bar of 11% and 64% for predicting no change", "least_change_taken_as_resolved": "26%"}, "refractive index": {"bar": "missed, with an error in a change of 4.1% among films, against a bar of 3.5% and 19% for predicting no change", "least_change_taken_as_resolved": "7%"}, "dielectric constant κ": {"bar": "missed, with an error in a change of 37% (45% among films), against a bar of 15% and 90% for predicting no change", "least_change_taken_as_resolved": "57%"}, "Tauc gap": {"bar": "missed, with an error in a change of 23%, against a bar of 9% and 39% for predicting no change", "least_change_taken_as_resolved": "26%"}, "mean bond length": {"bar": "missed, with an error in a change of 2.7% among films, against a bar of 2% and 22% for predicting no change", "least_change_taken_as_resolved": "4%"}, "mean coordination number": {"bar": "missed, with an error in a change of 13% (15% among films), against a bar of 10% and 69% for predicting no change", "least_change_taken_as_resolved": "17%"}}}, "atoms_in_the_cell": {"Nb": 7, "O": 71, "Ta": 19, "Ti": 3}, "density_g_per_cm3": 6.771, "youngs_modulus_gpa": 96.048, "mean_coordination": 6.0, "mean_bond_length_angstrom": 1.981, "formation_energy_ev_per_atom": -3.006, "static_dielectric_constant": 21.673, "refractive_index": 2.203, "tauc_gap_ev": 4.277, "bulk_modulus_gpa": 85.429, "shear_modulus_gpa": 36.587, "electronic_dielectric_constant": 4.625, "hse06_gap_between_levels_at_gamma_ev": 4.324, "failures": [], "structure_from_the_learned_potential": {"cubic_cell_side_angstrom": 11.046, "positions_angstrom": {"Nb": [[6.608, 2.329, 0.844], [5.343, 9.477, 10.592], [4.356, 1.682, 8.809], [9.92, 9.272, 3.087], [7.739, 3.934, 3.311], [0.101, 10.853, 5.583], [9.553, 4.1, 5.824]], "O": [[4.366, 6.356, 7.598], [10.156, 1.111, 6.598], [2.414, 6.51, 4.449], [8.343, 1.811, 8.784], [9.915, 10.357, 10.152], [7.455, 0.338, 5.63], [10.284, 2.443, 10.487], [6.506, 6.944, 2.63], [2.834, 8.341, 2.776], [9.887, 10.701, 1.577], [1.346, 0.472, 0.566], [5.087, 1.665, 4.987], [9.587, 9.508, 5.19], [4.373, 10.866, 8.616], [7.148, 1.902, 2.989], [3.938, 10.393, 0.429], [9.289, 2.948, 2.013], [9.391, 5.797, 6.853], [8.681, 2.621, 4.71], [8.267, 7.738, 10.423], [1.242, 9.186, 10.079], [1.41, 1.184, 5.382], [9.581, 5.355, 9.839], [6.275, 8.787, 1.001], [6.25, 6.046, 10.93], [8.879, 5.108, 4.334], [1.054, 7.332, 6.705], [5.938, 1.93, 9.996], [10.748, 7.621, 3.699], [6.573, 4.006, 1.784], [5.147, 3.951, 8.913], [2.45, 4.991, 6.341], [0.983, 5.224, 3.033], [8.789, 10.308, 7.709], [2.924, 8.511, 7.866], [10.303, 3.522, 7.721], [1.29, 6.609, 9.147], [7.873, 0.984, 0.83], [8.624, 8.239, 2.17], [2.253, 2.591, 1.279], [3.213, 1.68, 10.239], [1.358, 9.728, 4.567], [7.262, 8.349, 4.848], [0.205, 3.885, 5.233], [8.731, 5.469, 1.425], [10.128, 7.995, 8.698], [0.454, 4.339, 0.419], [7.779, 3.541, 10.568], [3.354, 2.22, 7.239], [7.149, 5.389, 8.597], [6.92, 10.198, 9.817], [6.013, 1.997, 7.439], [5.134, 9.683, 3.464], [0.412, 8.901, 1.813], [7.773, 3.506, 6.851], [3.827, 8.366, 5.508], [3.066, 0.358, 3.16], [3.556, 10.814, 5.81], [5.952, 9.555, 6.865], [1.943, 3.844, 9.58], [5.024, 7.978, 9.64], [2.922, 3.237, 4.292], [10.258, 0.377, 3.82], [7.807, 8.036, 7.795], [6.432, 3.843, 4.593], [4.926, 1.702, 1.404], [7.944, 10.379, 3.148], [0.563, 9.995, 7.255], [0.873, 1.379, 9.033], [1.558, 6.688, 0.967], [3.694, 5.688, 10.405]], "Ta": [[8.885, 1.037, 2.571], [10.195, 1.824, 8.34], [1.287, 7.079, 2.823], [7.069, 3.246, 8.689], [1.242, 2.472, 10.628], [7.475, 6.852, 0.97], [6.738, 8.819, 3.123], [7.765, 9.609, 6.247], [0.962, 8.483, 8.337], [6.783, 2.128, 5.624], [3.204, 0.943, 1.364], [1.826, 5.577, 10.511], [3.246, 9.589, 4.054], [9.586, 4.138, 0.249], [8.79, 6.491, 8.424], [5.157, 5.872, 9.218], [3.212, 1.76, 5.428], [2.812, 6.828, 6.398], [8.579, 9.392, 9.345]], "Ti": [[1.796, 4.628, 4.609], [4.191, 9.65, 7.07], [0.291, 10.073, 0.343]]}}, "structure_relaxed_by_dft": {"cubic_cell_side_angstrom": 10.96, "positions_angstrom": {"Nb": [[6.498, 2.444, 0.938], [5.257, 9.467, 10.507], [4.284, 1.743, 8.742], [9.836, 9.171, 3.059], [7.864, 3.969, 3.404], [0.097, 10.816, 5.463], [9.702, 3.513, 6.081]], "O": [[4.37, 6.398, 7.469], [9.983, 1.309, 6.396], [2.385, 6.506, 4.385], [8.214, 1.692, 8.795], [9.868, 10.481, 9.86], [7.38, 0.286, 5.573], [10.176, 2.309, 10.52], [6.397, 6.858, 2.618], [2.81, 8.344, 2.719], [9.694, 10.526, 1.476], [1.303, 0.457, 0.628], [5.032, 1.595, 4.893], [9.495, 9.407, 5.149], [4.348, 10.81, 8.615], [7.015, 1.912, 2.928], [3.905, 10.394, 0.506], [9.242, 2.939, 2.027], [9.575, 5.439, 6.917], [8.633, 2.441, 4.6], [8.342, 7.821, 10.549], [1.206, 9.13, 10.012], [1.356, 1.227, 5.282], [9.499, 5.329, 9.78], [6.179, 8.744, 1.01], [6.3, 6.078, 10.723], [8.952, 4.913, 4.485], [0.997, 7.453, 6.554], [5.834, 1.973, 9.954], [10.666, 7.527, 3.656], [6.599, 4.111, 1.792], [5.106, 3.944, 8.767], [2.381, 5.001, 6.308], [0.979, 5.177, 2.946], [8.794, 10.358, 7.653], [2.869, 8.517, 7.81], [10.185, 3.133, 7.897], [1.368, 6.605, 8.935], [7.781, 1.057, 0.792], [8.5, 8.126, 2.232], [2.122, 2.631, 1.265], [3.152, 1.672, 10.2], [1.301, 9.649, 4.543], [7.13, 8.277, 4.834], [0.332, 3.7, 5.218], [8.759, 5.422, 1.488], [10.069, 7.914, 8.621], [0.449, 4.338, 0.31], [7.718, 3.556, 10.482], [3.319, 2.23, 7.136], [7.133, 5.336, 8.413], [6.871, 10.113, 9.72], [5.93, 1.943, 7.374], [5.069, 9.724, 3.427], [0.392, 8.807, 1.768], [7.752, 3.353, 6.806], [3.815, 8.332, 5.456], [3.001, 0.464, 3.238], [3.467, 10.746, 5.808], [5.921, 9.478, 6.878], [1.928, 3.811, 9.39], [4.932, 7.967, 9.559], [2.971, 3.285, 4.205], [10.192, 0.303, 3.691], [7.819, 8.016, 7.769], [6.439, 3.816, 4.604], [4.776, 1.9, 1.451], [7.834, 10.294, 3.121], [0.425, 10.124, 7.273], [0.842, 1.265, 8.972], [1.59, 6.651, 0.872], [3.718, 5.624, 10.275]], "Ta": [[8.715, 1.011, 2.523], [9.988, 1.19, 8.36], [1.293, 7.045, 2.734], [7.015, 3.178, 8.626], [1.201, 2.467, 10.483], [7.451, 6.747, 1.027], [6.621, 8.751, 3.097], [7.734, 9.512, 6.213], [0.933, 8.511, 8.232], [6.715, 2.1, 5.541], [3.127, 1.014, 1.404], [1.844, 5.547, 10.317], [3.233, 9.557, 4.042], [9.514, 4.016, 0.283], [8.857, 6.314, 8.303], [5.171, 5.871, 9.075], [3.186, 1.771, 5.309], [2.752, 6.828, 6.334], [8.496, 9.265, 9.288]], "Ti": [[1.784, 4.619, 4.526], [4.175, 9.627, 7.066], [0.237, 10.031, 0.326]]}}, "run_times": ["melt and quench on the learned potential PET-MAD-S 1.6 (with VASP's single points, to correct its pressure), 6 runs (100 to 103 atoms): 7,268 to 9,675 s each on 4 vCPUs (AMD EPYC).", "r²SCAN+rVV10 relaxation in VASP, 6 runs (100 to 103 atoms): 613 to 3,112 s each on 16 vCPUs (AMD EPYC, Intel Xeon).", "r²SCAN response to a field in VASP, 4 runs (100 to 103 atoms): 1,430 to 3,523 s each on 16 vCPUs (AMD EPYC, Intel Xeon).", "r²SCAN+rVV10 force constants in VASP, 4 runs (100 to 103 atoms): 705 to 919 s each on 16 vCPUs (AMD EPYC).", "r²SCAN+rVV10 elastic constants in VASP, 6 runs (100 to 103 atoms): 1,039 to 1,982 s each on 16 vCPUs (AMD EPYC, Intel Xeon).", "HSE06 levels in VASP, 4 runs (100 to 103 atoms): 258 to 398 s each on 16 vCPUs (AMD EPYC, Intel Xeon).", "r²SCAN optical spectrum in VASP, 4 runs (100 to 103 atoms): 748 to 1,595 s each on 16 vCPUs (AMD EPYC).", "r²SCAN response to a field in VASP (again, by damped steps, as the Born charges had missed their sum rule) (103 atoms): 4,583 s on 16 vCPUs (AMD EPYC)."]}